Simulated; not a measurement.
{"formula": "BaAl4O7", "space_group": "Pnma", "property": "point defect", "of": {"defect": "interstitial O"}, "method": {"name": "r²SCAN supercell at one k-point, searched from several starting structures in PBEsol, relaxed in VASP, given its energies by single points in our DFT code, corrected for its size, and set against HSE06's band edges", "program": "VASP 6.6.1 for the supercells' structures, with our DFT code for their energies, our DFT code for the band edges and the permittivity, and pydefect 0.10.1 for the correction", "known_error": "This sort of defect wasn't checked systematically, but donors' levels deeper than 0.1 eV were 0.4 eV from measured ones on average, and anion vacancies' 0.6 eV; formation energies were 0.5 eV off for Schottky and Frenkel pairs, nearly all in halides, and a like calculation of neutral oxygen vacancies was 0.8 eV off. All those tests but the oxygen vacancies' had VASP's energies for the supercells, and not our DFT code's. The cells weren't relaxed again in our DFT code, which would usually change the energies only slightly. A capture's relaxation and emission peak are more sensitive to that."}, "notes": ["Charges from +2 to −2 were calculated, in a supercell of 96 atoms whose images lie 9.8 Å apart. There, at one mean-value k-point, away from Γ, VASP relaxed 16 defect structures with PBEsol, and then, with r²SCAN, the best at each charge that the defect held. A relaxation stops, often at its first step in the second functional, once it is predicted to gain under 4 meV more in the first or 8 meV in the second, and that gain is counted. One that runs out of steps may have up to 50 meV left. The size correction (after Kumagai and Oba) uses a static permittivity of 8.6 to 16.8 by axis.", "The remaining notes are on the crystal's structure and ground state.", "The gap in r²SCAN is typically 20 to 30% too narrow, by our tests."], "caution": "Some of these results are doubtful; see the notes after them.", "values": {"host_band_gap_eV": 6.03, "stable_charges": [1, 0, -1, -2], "further_charges_may_be_stable": true, "transition_levels": [{"charges": "+1/0", "above_valence_band_eV": 1.25, "below_conduction_band_eV": 4.78}, {"charges": "0/-1", "above_valence_band_eV": 2.62, "below_conduction_band_eV": 3.41}, {"charges": "-1/-2", "above_valence_band_eV": 2.7, "below_conduction_band_eV": 3.33}], "formation_energy_with_fermi_level_at_valence_band_top_eV": {"+1": 1.1, "0": 2.36, "-1": 4.98, "-2": 7.68}, "formation_energy_with_fermi_level_in_mid_gap_eV": 1.65, "growth_for_these_energies": {"favours_the_defect": "most", "chemical_potentials_from_elements_at_0_K_eV": {"O": -1.1}, "in_equilibrium_with": ["the phases into which the crystal would decompose, in its place", "O₂ gas at 1000 K and 1 bar"]}, "opposite_growth": {"chemical_potentials_from_elements_at_0_K_eV": {"O": -5.5}, "in_equilibrium_with": ["the phases into which the crystal would decompose, in its place", "solid Ba₂Al₆O₁₁ (structure by analogy)", "solid Ba₇Al₆₄O₁₀₃ from the Materials Project", "solid BaAl₄ from the Materials Project"], "adds_to_formation_energy_eV": 4.4}, "unpaired_electrons": {"+1": 1, "0": 0, "-1": 1, "-2": 0}, "capture_of_a_carrier": {"charge_before": -1, "captures": "electron", "zero_phonon_line_eV": 3.33, "relaxation_energy_eV": 1.91, "mean_phonon_energy_meV": null, "huang_rhys_factor": null, "classical_barrier_to_nonradiative_capture_eV": null, "emission_peak_if_radiative_eV": 1.42, "emission_width_at_300_K_eV": 0.9}}, "structure": {"cell": {"a": 10.264, "b": 12.891, "c": 4.898}, "sites": [["Ba", "4c", 0.1664, 0.25, 0.2266], ["Al", "8d", 0.0922, 0.6319, 0.2937], ["Al", "8d", 0.1569, 0.0016, 0.7997], ["O", "4c", 0.3384, 0.25, 0.7082], ["O", "8d", 0.0693, 0.1162, 0.8024], ["O", "8d", 0.1097, 0.6134, 0.6454], ["O", "8d", 0.1899, 0.5312, 0.1453]], "relaxed_in": "r²SCAN", "starting_structure": "a calculated one from the Materials Project"}, "ground_state": {"method": "r²SCAN", "program": "our DFT code", "energy_above_hull_meV_per_atom": 40, "magnetic_order": "none"}, "notes_on_the_results": {"notes": ["Aligned by the mean electrostatic potential, HSE06's valence-band top lies 0.82 eV below r²SCAN's, and its conduction-band bottom 0.17 eV above r²SCAN's, whose gap is 5.05 eV with the supercell's settings. Unless it is said below, a deep level stays put while those edges move, so its depth changes by that edge's shift.", "The formation energies and levels are from single points in our DFT code with r²SCAN, at the same k-point, on the structures that VASP relaxed: the perfect cell's and the defect's at charges of +2, +1, 0, −1 and −2. The elements' energies are our DFT code's too, as the chemical potentials are. The structures, the spins, the orbitals that decide which states count and the relaxation that follows a capture are VASP's. So are r²SCAN's own gap and band edges above, and the energy by which the perfect crystal traps a carrier, which therefore compares only roughly with the energies here.", "At a charge of −2, it has 3 Al at 1.84 to 1.93 Å. At a charge of −1, with one unpaired electron and 72% of the atoms' spin on two O, it has 2 Al at 1.86 Å and 2 O at 2.24 Å. At a charge of 0, it has 1 O at 1.51 Å and 1 Al at 1.77 Å. At a charge of +1, with one unpaired electron and 75% of the atoms' spin on two O, it has 1 O at 1.38 Å. At a charge of +2, it has 1 O at 1.47 Å.", "These energies put the crystal 40 meV per atom above its competing phases of other formulas, so it is taken as level with them, which narrows the chemical potentials' range or fixes them. From its element at 0 K, whatever else that would form, it costs 1.10 eV less.", "At a charge of −1 the defect can capture an electron from the conduction-band bottom, which frees 3.33 eV. The atoms then move, and give 1.91 eV to phonons, so the emission peaks at 1.42 eV. Of that relaxation, 0.49 eV is the correction for the cell's size, mostly for the ions' polarisation beyond it. The motion and its forces are only those within the cell. By the forces that set off that motion, the phonons' mean energy is 66 meV, and so the Huang–Rhys factor is 29. That makes the band 0.83 eV wide at half its height in the cold, and 0.90 eV at 300 K. The two states' parabolas cross 0.26 eV up, which is the classical barrier to capture without light. Any error in HSE06's gap passes into these energies. The atoms' path between the two charges isn't known, so the phonons' energy, the Huang–Rhys factor and the barrier can't be trusted. In our tests in GaN, this method's emission peaks were 0.15 to 0.9 eV too low.", "At a charge of +2, but for the move of the valence-band top to HSE06's, holes are bound hardly more deeply than in the perfect crystal, if at all, and may lie on the host. So that charge isn't counted. Whether a charge more positive than +1 is stable isn't known, since that turns on an energy that this method can't give.", "These numbers aren't settled, and are only for information. With the Fermi level at the valence-band top, the formation energy came out at 0.98 eV at a charge of +2. Counted from the valence-band top, the runs put the level (+2/+1) at 0.12 eV.", "O₂ is taken as no richer than at 1000 K and 1 bar, and all else is at 0 K. With the Fermi level less than 2.19 eV below the conduction-band bottom its energy is below zero, so it would form until it had pushed the Fermi level back.", "By this method, the last hole at a charge of +1 is bound hardly more deeply, if at all, than one that traps itself in the perfect crystal, which gains 1.15 eV with its self-interaction avoided. So it may belong or pass to the host, and that charge may not be stable. The charge −1 is stable by only 0.04 eV, which is within this method's error, so it may not be stable at all. Each charge's spin was chosen at a k-point that splits degenerate levels, and in PBEsol unless another came close there, so a higher one may be the true one. Only its likeliest places were calculated, so a lower one may have been missed. Only the nearest neighbours are listed, so longer bonds may be left out. HSE06 often makes so wide a gap too narrow, by a few tenths of an eV or, in the widest, by over 2 eV, so levels may lie further from one edge or both than is given, and one just inside the true gap may be missed. The edges' error also passes into the formation energies of charged states, and of those with a shallow or localised carrier.", "The remaining notes are on the crystal's structure and ground state.", "The crystal's relaxation began in space group Pmc2_1 with 48 atoms in the primitive cell, and ended within 0.03 Å of the higher symmetry of space group Pnma.", "Another structure of this formula, one built by analogy with a form of SrAl₄O₇, in space group C2/c, lies 24 meV per atom below the crystal."]}, "run_times": {"this_property": ["Our DFT code, r²SCAN single point, 7 runs: from 15 s (96 atoms, 1 k-point) to 60 s (97 atoms, 1 k-point, spin-polarised, charged cell) on 4 vCPUs (Intel Xeon), summing to 4.3 min.", "Our DFT code, r²SCAN single point (48 atoms, 72 k-points): 41 s on 16 vCPUs (Intel Xeon).", "Our DFT code, HSE06 single point with band energies (48 atoms, 8 k-points, bands at 1 k-point): 91 s on 32 vCPUs (AMD EPYC).", "Our DFT code, r²SCAN single point with band energies (48 atoms, 32 k-points, bands at 4 k-points): 15 s on 16 vCPUs (AMD EPYC).", "Our DFT code, r²SCAN DFPT Γ-point phonons, permittivity and Born charges with their ground state (48 atoms, 16 k-points, further k-points of its own for the field's response): 4.8 min on 16 vCPUs (Intel Xeon).", "pydefect, finite-size charge corrections, 17 runs: 2 to 4 s each on 4 vCPUs, summing to 42 s.", "Its runs, timed or not, include those on the perfect crystal, and any on an element, but not those behind its hull of competing phases."]}}